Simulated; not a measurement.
{"formula": "MoSI", "space_group": "F-43m", "property": "relaxed structure and formation energy", "method": {"name": "r²SCAN", "program": "dft", "known_error": "On oxides and halides in our tests, it missed measured formation enthalpies by 0.07 eV per atom and volumes by 1% on average. Its competing phases and elements may have used any of our builds. Put on one zero, their energies agreed within 0.13 meV per atom in nine of ten, but about one magnetic run in fifty ended in another state."}, "notes": ["A learned potential took the relaxation's first steps, and DFT finished it. No distortion of lower symmetry was looked for, except any that an order of spins or orbitals brings, so the crystal may be unstable against one.", "The values with spin–orbit coupling rest on a further run, with no atom moved. All the others leave it out.", "The hull is built from a list of measured and predicted phases of these elements, in the same method. Most of those were relaxed by a learned potential and then loosely by DFT, which in a few left the potential's cell as it was.", "In our tests the cohesive energies of 22 transition metals missed by 0.4 eV per atom on average, and a compound carries its elements' errors in proportion.", "The formation energy is relative to bcc Mo, orthorhombic S₈ and solid I₂.", "Our list of phases has no other structure of this formula, so none was compared.", "The relaxed crystal is itself among the listed phases, one from the Materials Project."], "structure": {"cell": {"a": 10.471}, "sites": [["Mo", "16e", 0.0939, 0.0939, 0.0939], ["S", "16e", 0.8738, 0.8738, 0.8738], ["I", "16e", 0.3736, 0.3736, 0.3736]], "relaxed_in": "r²SCAN", "before_relaxation": {"source": "a calculated one from the Materials Project", "space_group": "F-43m", "cell": {"a": 10.5}, "sites": [["Mo", "16e", 0.0948, 0.0948, 0.0948], ["S", "16e", 0.8737, 0.8737, 0.8737], ["I", "16e", 0.3735, 0.3735, 0.3735]]}}, "values": {"formation_energy_eV_per_atom": -0.728, "energy_above_hull_meV_per_atom": 0, "cohesive_energy_eV_per_atom": 4.01, "band_gap_eV": 1.08, "gap_is_direct": false, "least_direct_gap_eV": 1.21, "density_g_per_cm3": 5.9, "volume_Å3_per_atom": 23.92, "magnetic_order": "none", "formation_energy_with_spin_orbit_eV_per_atom": -0.718, "band_gap_with_spin_orbit_eV": 1.06, "least_direct_gap_with_spin_orbit_eV": 1.16, "dimensions_of_bonding": 3, "is_polar": false, "nearest_neighbours_Å": {"Mo–S": 2.35, "Mo–I": 2.97}, "neighbours": {"Mo": "3 S at 2.35 Å, 3 Mo at 2.78 Å and 3 I at 2.97 Å [MoS₃I₃ octahedron, angles 76 to 105°]", "S": "3 Mo at 2.35 Å", "I": "3 Mo at 2.97 Å"}, "lowest_mixture_of_other_formulas": [{"formula": "MoI2", "space_group": "Cmce", "share_of_atoms": 0.5, "formation_energy_eV_per_atom": -0.473, "structure_is_from": "the Materials Project"}, {"formula": "MoS2", "space_group": "P6_3/mmc", "share_of_atoms": 0.5, "formation_energy_eV_per_atom": -0.977, "structure_is_from": "the Materials Project"}], "energy_above_that_mixture_meV_per_atom": -3}, "notes_on_the_results": {"notes": ["Through its 3 S and 3 I, Mo shares edges with 6 Mo.", "No lower state came from starting with parallel or opposed spins.", "The band gap is indirect, from Γ to X. The least direct gap lies at X.", "At its size, the gap in r²SCAN is typically 20 to 40% too narrow, by our tests, and can be under half the real one."]}, "run_times": {"relaxation_and_ground_state": ["r²SCAN single point, 5 runs (12 atoms): from 4 s (3×3×3 k-mesh, light settings) to 8 s (3×3×3 k-mesh, spin-polarised, light settings) on 4 vCPUs (AMD EPYC), summing to 32 s.", "r²SCAN relaxation (12 atoms, 3×3×3 k-mesh, 5 steps): 9 s on 4 vCPUs (AMD EPYC).", "r²SCAN single point with band energies, 2 runs (12 atoms, 3×3×3 k-mesh): 7 s (bands at 5 k-points) and 8 s (bands at 21 k-points) on 4 vCPUs (AMD EPYC).", "r²SCAN+SOC single point with band energies (12 atoms, 3×3×3 k-mesh, bands at 9 k-points): 7 s on 16 vCPUs (AMD EPYC).", "Together these used 5.6 vCPU-minutes."]}}